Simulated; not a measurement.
{"formula": "Fe4Rh5", "space_group": "I4/mmm", "property": "electric field gradients and quadrupole couplings", "method": {"name": "r²SCAN", "program": "dft", "known_error": "In our tests on 74 crystals, none a known magnet or with a U, 83 quadrupole couplings lay typically 10% from the measured ones, but small ones can be far off, and in four salts with nearly degenerate d orbitals Fe's Mössbauer splittings were mostly 1.6 to 3 times too large."}, "notes": ["The gradients are for atoms at rest. Vzz is the tensor's principal value of largest size. A site's number counts its element's sites in the structure's order.", "The gradients are those of the magnetic state, whose order, uneven filling of the orbitals or slight distortion can give a site a gradient or an asymmetry that the structure's symmetry forbids. Where it makes a site's atoms differ, the largest is given.", "The remaining notes are on the crystal's structure and ground state.", "r²SCAN puts the magnetic metals Cr, Fe and Co too low in energy beside many of their compounds, so one that has been made can seem unstable, most of all where that element is among its competing phases.", "r²SCAN can give a metal moments that are too large, or that the real one lacks, and can choose the wrong order."], "caution": "Some of these results are doubtful; see the notes after them.", "structure": {"cell": {"a": 7.944, "c": 3.811}, "sites": [["Fe", "8i", 0.3288, 0, 0], ["Rh", "2a", 0, 0, 0], ["Rh", "8h", 0.3319, 0.3319, 0]], "relaxed_in": "r²SCAN", "starting_structure": "a calculated one from the Alexandria database"}, "values": {"sites": {"Fe": {"Vzz_1e21_V_per_m2": -1.99, "asymmetry": 0.2, "Vzz_axis": "at right angles to c (towards a neighbouring Rh)"}, "Rh1": {"Vzz_1e21_V_per_m2": -0.27, "asymmetry": 0.0}, "Rh2": {"Vzz_1e21_V_per_m2": -0.97, "asymmetry": 0.4}}}, "ground_state": {"method": "r²SCAN", "program": "dft", "energy_above_hull_meV_per_atom": 142, "magnetic_order": "ferromagnetic", "kind_of_order_is_decided_in_this_method": false}, "notes_on_the_results": {"notes": ["By Löwdin's projections, Fe's d orbitals hold 6.51 electrons, and dxy + dx²−y² − (dxz + dyz)/2 − dz² is −0.04, with z along the axis of Vzz. These counts move charge from anions to cations, so they compare only between sites with like neighbours, and to about 0.03 electron. A positive imbalance makes Vzz more positive, but uneven p orbitals, which aren't counted, often outweigh it.", "At Rh1 and Rh2, a coarser mesh of k-points may change the gradient by up to a quarter, or by 0.04 × 10²¹ V/m² where it is small.", "The remaining notes are on the crystal's structure and ground state.", "The magnetic order is undecided, since the lowest states are too close to rank with confidence."]}, "run_times": {"this_property": ["r²SCAN single point with electric field gradients, 2 runs (9 atoms, spin-polarised): 31 s (1,536 k-points) and 67 s (3,993 k-points) on 16 vCPUs (AMD EPYC).", "r²SCAN single point (9 atoms, 1,296 k-points, spin-polarised): 42 s on 16 vCPUs (AMD EPYC).", "Together these used 37 vCPU-minutes."]}}